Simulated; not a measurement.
{"formula": "K3Y3TcO8", "space_group": "R-3m", "property": "magnetic ground state among collinear orders", "method": {"name": "r²SCAN", "program": "dft", "known_error": "On insulators without a U in our tests, it told rightly whether a magnet has a net moment or is an antiferromagnet in 124 of 135, missed measured ordered moments by 0.4 μB on average, and gave an order to 9 of 22 that really have none. Its competing phases and elements may have used any of our builds. Put on one zero, their energies agreed within 0.13 meV per atom in nine of ten, but about one magnetic run in fifty ended in another state."}, "notes": ["The moments are spins alone, and a site's is that within a sphere whose radius is about 0.4 of its atom's shortest bond. That holds only a third to three quarters of a 4d or 5d ion's spin.", "A label such as O2 counts that element's sites, in the structure's order."], "caution": "Some of these results are doubtful; see the notes after them.", "structure": {"cell": {"a": 6.726, "c": 18.643}, "sites": [["K", "9d", 0.5, 0, 0.5], ["Y", "9e", 0.5, 0, 0], ["Tc", "3a", 0, 0, 0], ["O", "6c", 0, 0, 0.2723], ["O", "18h", 0.1525, 0.8475, 0.0578]], "relaxed_in": "r²SCAN", "starting_structure": "a calculated one from the Alexandria database"}, "values": {"magnetic_order": "antiferromagnetic", "kind_of_order_is_decided_in_this_method": true, "net_moment_μB_per_formula_unit": 0.0, "site_moments_μB": {"Tc": [1.8, -1.8], "O2": [0.07, -0.07]}, "list_of_orders": [{"order": "the ground state's order (spins opposed in 2/3 of the Tc–Tc pairs at 6.73 Å and 2/3 at 7.33 Å)", "energy_meV_per_magnetic_atom": -4.6}, {"order": "spins opposed in 2/3 of the Tc–Tc pairs at 6.73 Å and 1/3 at 7.33 Å", "energy_meV_per_magnetic_atom": -4.4}, {"order": "spins opposed in none of the Tc–Tc pairs at 6.73 Å and all at 7.33 Å", "energy_meV_per_magnetic_atom": -0.5}, {"order": "parallel spins", "energy_meV_per_magnetic_atom": 0}]}, "ground_state": {"method": "r²SCAN", "program": "dft", "energy_above_hull_meV_per_atom": 21}, "notes_on_the_results": {"notes": ["By their coarse meshes of k-points, the list's energies can be several meV off.", "Spins are opposed in 2/3 of the Tc–Tc pairs at 6.73 Å and in 2/3 at 7.33 Å. The spins form alternating (012) layers, 4.9 Å apart. With its spins parallel, the net moment is 3.00 μB per formula unit, which counts the spin outside the spheres too.", "This is the lowest state found from five collinear starts. The list's distances and energies, per Tc, are from rougher runs with fewer k-points, on the structure relaxed from parallel spins. With the full k-points, and relaxed only where that promised a gain, this state lies 4.6 meV per Tc below parallel spins. Relaxing this order promised next to no gain, so its structure is the one to which the parallel start relaxed. The list leaves out the state without moments, which lies at +1715.", "Without a U, the gap in r²SCAN of a compound with moments on an open d shell can be several times too narrow."]}}